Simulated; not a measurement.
{"material": "amorphous Hf₈₂Al₁₈ oxynitride with 14% N", "nominal_atomic_percent": {"Al": 6.46, "Hf": 29.44, "N": 8.97, "O": 55.12}, "how_its_cells_were_made": "The learned potential PET-MAD-S 1.6 cooled 6 melts of about 101 atoms (starting temperature 4000 to 4500 K) at 87 to 98 K/ps, with its pressure corrected to DFT's, to 45% of their starting temperature, and then to 300 K in a few ps. VASP, in r²SCAN+rVV10 without spin, then relaxed each glass's atoms and volume at 0 K. Springs kept the hot anions from pairing. So fast a quench leaves more disorder than a real glass has, and the composition may really crystallise or unmix.", "cell": "Number 6 of 6. One cell's values scatter about the glass's.", "atoms_in_the_cell": {"Al": 7, "Hf": 30, "N": 9, "O": 57}, "structure": {"method": "A learned potential's quench, last relaxed in r²SCAN+rVV10 by our DFT code.", "cubic_cell_side_angstrom": 10.746, "positions_angstrom": {"Al": [[7.25, 3.16, 6.32], [2.0, 0.54, 5.15], [7.31, 1.41, 8.49], [9.07, 1.76, 0.71], [5.31, 10.13, 8.9], [2.21, 6.04, 2.69], [10.02, 5.77, 4.02]], "Hf": [[9.46, 7.4, 1.5], [0.61, 0.12, 1.66], [3.54, 4.42, 0.45], [10.61, 3.65, 6.79], [2.23, 2.13, 8.19], [7.51, 9.15, 6.92], [10.61, 8.87, 4.23], [4.95, 8.78, 5.39], [5.66, 6.95, 1.95], [6.5, 3.81, 2.39], [3.51, 8.22, 0.03], [4.08, 1.8, 3.13], [7.47, 0.55, 3.91], [5.46, 5.81, 7.88], [6.37, 1.07, 0.91], [9.22, 10.07, 9.42], [3.03, 9.46, 2.96], [3.94, 4.08, 5.51], [8.67, 4.52, 9.45], [2.02, 9.28, 7.96], [10.16, 0.37, 6.53], [3.34, 1.04, 0.16], [2.25, 6.9, 5.54], [7.32, 7.54, 10.01], [1.95, 5.79, 8.71], [9.84, 6.93, 6.95], [6.84, 6.18, 5.08], [4.67, 1.05, 6.42], [0.13, 4.35, 1.16], [9.85, 2.69, 3.98]], "N": [[7.04, 5.69, 9.14], [8.36, 0.22, 7.56], [3.87, 10.54, 4.56], [2.2, 7.83, 3.68], [6.16, 7.39, 6.69], [6.03, 4.6, 6.15], [9.99, 5.15, 8.03], [4.76, 2.44, 1.17], [7.45, 7.45, 1.31]], "O": [[3.14, 2.19, 4.92], [0.58, 1.73, 5.31], [6.93, 5.53, 3.18], [8.95, 2.74, 5.92], [1.96, 7.71, 9.56], [3.86, 5.42, 9.33], [3.54, 5.74, 6.76], [1.72, 4.05, 7.5], [9.83, 3.15, 10.56], [5.36, 5.04, 1.21], [2.68, 0.5, 6.95], [3.24, 6.48, 1.27], [6.83, 9.63, 4.93], [9.23, 7.38, 3.51], [5.34, 7.3, 4.06], [7.63, 3.08, 8.12], [2.29, 9.76, 0.95], [0.25, 6.93, 5.11], [1.42, 4.96, 10.38], [0.97, 9.83, 5.88], [3.23, 8.43, 6.43], [6.89, 9.36, 9.1], [10.45, 2.01, 2.09], [0.07, 9.91, 8.24], [8.67, 7.96, 8.19], [5.72, 0.67, 2.82], [2.21, 0.43, 9.37], [3.99, 2.82, 7.19], [6.4, 1.7, 5.66], [8.75, 5.85, 5.54], [1.25, 10.51, 3.59], [2.92, 2.79, 9.98], [7.86, 0.94, 10.11], [10.42, 9.18, 2.18], [4.51, 8.7, 1.9], [5.44, 9.97, 7.02], [9.49, 5.68, 0.26], [9.55, 4.39, 2.84], [10.22, 0.44, 0.05], [5.56, 1.13, 8.45], [5.34, 7.5, 10.49], [3.84, 9.18, 8.95], [7.79, 2.59, 3.64], [0.1, 4.32, 4.91], [9.39, 0.27, 4.48], [8.1, 0.52, 1.92], [2.48, 1.23, 1.98], [2.15, 4.22, 1.94], [9.31, 8.83, 5.92], [5.0, 10.65, 10.68], [9.24, 8.48, 10.54], [0.44, 6.15, 2.34], [1.12, 7.22, 7.35], [0.2, 1.89, 7.82], [7.52, 2.86, 0.92], [2.81, 5.33, 4.3], [4.98, 3.52, 3.76]]}}, "density": {"method": "The volume that VASP's r²SCAN+rVV10 gave after the learned potential's quench.", "known_error": "It was 4% from the measured density (root mean square) in 45 oxide glasses and dense films.", "g_per_cm3": 8.81}, "thermal_conductivity": {"method": "Calculated by the harmonic theory of Allen and Feldman, in r²SCAN+rVV10 without spin, by our plane-wave PAW DFT code. That relaxed the cell's atoms again at its volume, to 0.003 eV/Å, and found its force constants by perturbation theory, at 500 eV and Γ. They were interpolated to 4×4×4 wavevectors, with the long-ranged forces of the Born charges. A mode's diffusivity sums its couplings to the others by the heat flux, and we gave that sum's delta function a Gaussian's standard deviation of 1.2 meV, which is four spacings of the lower half of the modes. The modes have Bose–Einstein statistics, and the structure is frozen at every temperature. Anharmonicity, the long free paths of sound waves, any electrons' heat and a film's interfaces are left out.", "known_error": "It usually reads low, and it failed its check on films. For about 55 bulk oxide glasses at room temperature, it gave a median 0.8 of the measured value, and 0.65 to 1.1 for eight in ten. About a quarter of those were measured as diffusivities, which we multiplied by our own heat capacities. For 19 oxide and nitride films the median was 0.8 too, but that range was 0.5 to 1.6, and it predicted the changes between one laboratory's films no better than assuming none. In–Zn and In–Ga–Zn oxides read 0.45 to 0.75, and no oxide of Hf or Zr could be checked. Other temperatures are nearly unchecked, and the cold values can be much lower still, as Si₃N₄'s was at 100 K.", "at_300_k_w_per_m_k": 0.783, "along_x_y_and_z_at_300_k_w_per_m_k": [0.778, 0.747, 0.823], "by_temperature_w_per_m_k": {"100 K": 0.365, "150 K": 0.513, "200 K": 0.63, "250 K": 0.719, "300 K": 0.783, "400 K": 0.864, "500 K": 0.91, "600 K": 0.937}}, "dielectric_response": {"method": "Perturbation theory in r²SCAN+rVV10 by our DFT code, on a shifted 2×2×2 mesh, with the ions' part from the harmonic modes at Γ. One soft mode can dominate that part in a cell.", "known_error": "These weren't themselves checked against measurements. In 356 oxide cells both constants were a median 2% above those of a method in VASP, whose static constant erred by about 25% against measured oxides. That one was 1.6 to 1.8 times too high for five of nine films with much La or Zr, and only 0.4 to 0.6 of the four highest measured constants, those of Nb₂O₅, SrTa₂O₆, LaLuO₃ and a bismuth borate.", "electronic_dielectric_constant": 4.56, "static_dielectric_constant": 20.1, "mean_born_charges_e": {"Al": 3.1, "Hf": 4.81, "N": -2.97, "O": -2.44}}, "run_times": ["r²SCAN+rVV10 relaxation, perturbation theory with a field and Allen–Feldman sums in our DFT code (103 atoms): 836 s on 16 vCPUs (AMD EPYC)."]}